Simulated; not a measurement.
{"formula": "GdP5", "space_group": "P2_1/m", "property": "Mössbauer parameters", "of": {"nucleus": "155Gd"}, "method": {"name": "r²SCAN", "program": "dft", "known_error": "In our tests its isomer shifts missed 17 measured ones by 0.02 mm/s on average, of a range of 0.7."}, "notes": ["The parameters are for atoms at rest. Velocities are for the γ ray of 86.5 keV. The coupling is eQVzz, for the ground level's tabulated quadrupole moment Q of +1270 mb (Stone, IAEA, INDC(NDS)-0833, 2021).", "The isomer shift is against a source in SmPd₃, from the density at the nucleus by a straight line that is fitted to the measured shifts of 17 sites. Thirteen of those sites are in closely related silicides, and none is in an oxide. In our tests on three metals, Vzz was 0.4 to 1.6 times the measured one.", "Spin–orbit coupling is left out, which can move the gradients at and beside Gd. In our tests it moved some heavy elements' by next to nothing, and Bi's in Bi₂Se₃ by over half.", "The gradients are those of the magnetic state, whose order, uneven filling of the orbitals or slight distortion can give a site a gradient or an asymmetry that the structure's symmetry forbids.", "The remaining notes are on the crystal's structure and ground state.", "r²SCAN can choose the wrong magnetic order, or give one to a crystal that really has none."], "caution": "The crystal's structure or ground state is in some doubt; see the notes after the results.", "values": {"sites": {"Gd": {"isomer_shift_mm_per_s": 0.54, "quadrupole_coupling_mm_per_s": 4.78, "Vzz_1e21_V_per_m2": 10.9, "asymmetry": 0.34, "Vzz_axis": "at 54° to its shortest bond (to P)"}}}, "structure": {"cell": {"a": 4.987, "b": 9.468, "c": 5.395, "beta": 102.36}, "sites": [["Gd", "2e", 0.0059, 0.25, 0.3493], ["P", "2e", 0.2844, 0.25, 0.898], ["P", "4f", 0.2897, 0.5298, 0.4025], ["P", "4f", 0.3844, 0.5914, 0.0454]], "relaxed_in": "r²SCAN", "starting_structure": "a measured one from the Crystallography Open Database"}, "ground_state": {"method": "r²SCAN", "program": "dft", "energy_above_hull_meV_per_atom": 0, "magnetic_order": "antiferromagnetic"}, "notes_on_the_results": {"notes": ["No hyperfine field is given, since in our tests at Eu and Gd its contact part was 3 to 8 times the whole measured field.", "The remaining notes are on the crystal's structure and ground state.", "In r²SCAN, a gap as narrow as this crystal's is often half the real one, or less."]}, "run_times": {"this_property": ["r²SCAN single point with electric field gradients (24 atoms, 84 k-points, spin-polarised): 36 s on 16 vCPUs (AMD EPYC)."]}}